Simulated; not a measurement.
{"material": "amorphous Al₉₃Hf₇ oxide", "family": "amorphous high-κ oxides", "design": {"base": "Al", "second": "Hf", "second_percent": 7, "third": null, "third_percent": 0, "fourth": null, "fourth_percent": 0, "nitrogen": 0}, "nominal_atomic_percent": {"Al": 36.69, "Hf": 2.76, "O": 60.55}, "method": "One cell of this glass, which learned potentials quenched from the melt and DFT then relaxed. One cell's values scatter about the glass's. Springs kept the hot anions from pairing. So fast a quench leaves more disorder than a real glass has, and the composition may really crystallise or unmix. VASP then calculated the cells in r²SCAN+rVV10 at one k-point, without spin. A cell counts as relaxed if no force is over 0.15 eV/Å. A learned potential proposes how the ions follow a strain or a field, and directions in which it slides are pinned. That can leave one cell's modulus a fifth too high. The moduli are Voigt's averages, an upper bound. Neighbours are counted within 1.32 times the cation's usual distance to its three nearest anions, and their means are over the cations. The mean bond length averages each kind of bond's median. The formation energy is from the elements' crystals and molecules, whose runs had their own cutoff and k-meshes, with no correction. The electrons' responses are plain r²SCAN's. The spectrum is of independent electrons on a finer mesh, with the empty bands raised by HSE06's shift. Tauc's line is fitted where α is 30,000 to 200,000 per cm, and no gap is given where it ends well below the cells' lowest transitions. The index is at 633 nm, from ε∞ in a finite field, with that spectrum's dispersion.", "check_against_measurements": {"summary": "Against measurements on dense films and bulk glasses of oxides and oxynitrides, this method's mean error, and its root-mean-square error in a change, were: density 1% low and 5% (45 cases); Young's modulus 18% low and 21% (29 cases); index 1% high and 3% (34 cases); dielectric constant κ 3% low and 37% (76 cases); Tauc gap 13% low and 23% (31 cases, and 1 with no value). Over amorphous materials of all sorts, they were 1% high and 2% for 50 bond lengths, and 1% high and 13% for 53 coordination numbers. No formation energy or thermal conductivity was compared.", "properties": {"density": {"bar": "met", "least_change_taken_as_resolved": "12%"}, "Young's modulus": {"bar": "missed, with an error in a change of 21% (23% among films), against a bar of 11% and 64% for predicting no change", "least_change_taken_as_resolved": "26%"}, "refractive index": {"bar": "missed, with an error in a change of 4.1% among films, against a bar of 3.5% and 19% for predicting no change", "least_change_taken_as_resolved": "7%"}, "dielectric constant κ": {"bar": "missed, with an error in a change of 37% (45% among films), against a bar of 15% and 90% for predicting no change", "least_change_taken_as_resolved": "57%"}, "Tauc gap": {"bar": "missed, with an error in a change of 23%, against a bar of 9% and 39% for predicting no change", "least_change_taken_as_resolved": "26%"}, "mean bond length": {"bar": "missed, with an error in a change of 2.7% among films, against a bar of 2% and 22% for predicting no change", "least_change_taken_as_resolved": "4%"}, "mean coordination number": {"bar": "missed, with an error in a change of 13% (15% among films), against a bar of 10% and 69% for predicting no change", "least_change_taken_as_resolved": "17%"}}}, "atoms_in_the_cell": {"Al": 36, "Hf": 3, "O": 60}, "density_g_per_cm3": 3.892, "youngs_modulus_gpa": 161.624, "mean_coordination": 4.769, "mean_bond_length_angstrom": 1.839, "formation_energy_ev_per_atom": -3.255, "static_dielectric_constant": 10.507, "refractive_index": 1.732, "tauc_gap_ev": 5.833, "bulk_modulus_gpa": 132.881, "shear_modulus_gpa": 62.293, "electronic_dielectric_constant": 2.951, "hse06_gap_between_levels_at_gamma_ev": 5.505, "failures": [], "structure_from_the_learned_potential": {"cubic_cell_side_angstrom": 10.179, "positions_angstrom": {"Al": [[4.706, 8.917, 7.702], [0.976, 5.35, 0.564], [8.407, 3.36, 2.95], [0.023, 5.239, 6.801], [8.957, 8.393, 1.971], [6.864, 9.698, 10.068], [5.704, 4.868, 8.899], [2.777, 3.891, 8.721], [0.332, 5.858, 3.421], [3.707, 3.187, 3.348], [7.17, 4.548, 5.759], [2.893, 4.629, 6.093], [0.568, 7.764, 5.919], [2.946, 9.983, 5.355], [6.012, 8.021, 2.429], [6.036, 9.379, 5.109], [5.291, 6.542, 6.523], [8.262, 6.614, 0.112], [2.885, 7.244, 2.135], [0.172, 7.639, 9.038], [1.826, 0.209, 7.786], [6.241, 2.578, 0.984], [3.243, 6.721, 9.208], [4.832, 5.791, 3.951], [0.862, 3.078, 4.419], [4.966, 1.825, 9.072], [7.45, 1.321, 7.237], [7.939, 8.539, 7.367], [4.3, 2.122, 6.415], [6.471, 2.205, 4.427], [8.466, 3.978, 9.697], [4.05, 9.338, 0.188], [4.586, 0.561, 2.589], [9.907, 2.684, 7.454], [2.216, 2.205, 0.673], [8.02, 7.01, 4.706]], "Hf": [[9.593, 0.632, 9.611], [9.106, 0.339, 4.792], [1.473, 0.26, 2.618]], "O": [[5.091, 2.266, 2.263], [6.33, 8.055, 6.752], [5.992, 1.043, 0.089], [3.219, 0.363, 3.76], [5.814, 3.279, 9.575], [4.3, 4.7, 2.794], [3.951, 5.892, 5.493], [6.134, 5.162, 7.222], [2.85, 1.124, 6.508], [6.931, 8.335, 3.933], [7.318, 7.556, 1.35], [9.083, 6.911, 3.244], [0.354, 6.938, 7.4], [9.398, 4.301, 8.141], [9.237, 1.249, 6.631], [5.787, 0.52, 3.961], [4.426, 9.213, 5.895], [1.54, 6.543, 9.56], [0.537, 9.368, 8.699], [4.105, 7.23, 7.759], [3.529, 7.663, 0.513], [8.473, 2.236, 8.921], [3.34, 2.274, 9.442], [5.468, 1.226, 7.508], [0.697, 1.159, 0.877], [8.162, 1.736, 3.726], [3.999, 5.153, 9.334], [0.668, 1.326, 4.271], [3.869, 3.576, 7.235], [1.602, 5.941, 2.143], [8.365, 9.881, 0.812], [3.304, 9.702, 8.634], [6.326, 6.12, 4.907], [1.801, 4.804, 7.452], [8.996, 8.363, 5.76], [1.672, 3.838, 0.02], [7.778, 10.023, 8.427], [9.415, 5.177, 0.494], [7.869, 3.164, 1.263], [4.518, 7.259, 3.005], [9.796, 7.65, 0.617], [0.149, 3.562, 5.953], [10.0, 4.089, 3.3], [5.516, 8.884, 9.304], [5.346, 9.404, 1.629], [0.952, 6.304, 5.006], [2.457, 3.738, 4.646], [8.6, 5.644, 5.797], [1.937, 8.542, 2.723], [7.167, 5.327, 9.738], [4.754, 2.668, 4.822], [7.065, 2.773, 6.18], [8.475, 7.526, 8.725], [3.21, 0.423, 1.173], [7.077, 3.922, 3.96], [9.728, 9.547, 3.098], [1.53, 9.226, 6.09], [7.306, 0.07, 5.918], [2.325, 2.469, 2.428], [0.908, 1.675, 8.368]]}}, "structure_relaxed_by_dft": {"cubic_cell_side_angstrom": 10.172, "positions_angstrom": {"Al": [[4.707, 8.903, 7.701], [0.97, 5.346, 0.561], [8.402, 3.357, 2.942], [0.019, 5.239, 6.794], [8.956, 8.389, 1.967], [6.863, 9.689, 10.066], [5.692, 4.865, 8.898], [2.764, 3.883, 8.71], [0.334, 5.847, 3.418], [3.7, 3.196, 3.337], [7.168, 4.54, 5.754], [2.88, 4.636, 6.086], [0.571, 7.753, 5.911], [2.937, 9.968, 5.349], [6.013, 8.023, 2.433], [6.032, 9.37, 5.114], [5.293, 6.534, 6.517], [8.253, 6.613, 0.111], [2.887, 7.235, 2.143], [0.173, 7.638, 9.03], [1.831, 0.216, 7.788], [6.238, 2.573, 0.982], [3.241, 6.712, 9.208], [4.832, 5.793, 3.944], [0.862, 3.07, 4.418], [4.964, 1.821, 9.061], [7.45, 1.324, 7.234], [7.936, 8.541, 7.356], [4.293, 2.126, 6.398], [6.464, 2.208, 4.41], [8.451, 3.982, 9.683], [4.049, 9.329, 0.191], [4.583, 0.56, 2.594], [9.904, 2.686, 7.443], [2.211, 2.199, 0.668], [8.017, 7.001, 4.699]], "Hf": [[9.582, 0.638, 9.589], [9.095, 0.326, 4.79], [1.47, 0.265, 2.618]], "O": [[5.091, 2.265, 2.268], [6.322, 8.048, 6.755], [5.991, 1.039, 0.086], [3.217, 0.371, 3.76], [5.811, 3.275, 9.566], [4.288, 4.714, 2.777], [3.952, 5.889, 5.487], [6.127, 5.145, 7.216], [2.852, 1.117, 6.506], [6.935, 8.336, 3.937], [7.312, 7.551, 1.353], [9.081, 6.9, 3.239], [0.345, 6.937, 7.394], [9.385, 4.297, 8.132], [9.239, 1.24, 6.638], [5.783, 0.523, 3.973], [4.421, 9.205, 5.896], [1.537, 6.538, 9.551], [0.545, 9.366, 8.693], [4.106, 7.215, 7.758], [3.526, 7.654, 0.521], [8.452, 2.238, 8.908], [3.339, 2.272, 9.437], [5.464, 1.235, 7.493], [0.695, 1.15, 0.876], [8.153, 1.735, 3.721], [3.987, 5.141, 9.336], [0.669, 1.32, 4.279], [3.853, 3.575, 7.223], [1.597, 5.938, 2.139], [8.368, 9.869, 0.811], [3.303, 9.685, 8.631], [6.326, 6.118, 4.904], [1.789, 4.803, 7.445], [8.992, 8.351, 5.751], [1.663, 3.832, 0.018], [7.776, 10.019, 8.424], [9.402, 5.172, 0.493], [7.866, 3.16, 1.253], [4.518, 7.268, 3.013], [9.789, 7.642, 0.613], [0.147, 3.56, 5.945], [9.995, 4.08, 3.3], [5.517, 8.875, 9.301], [5.344, 9.402, 1.632], [0.956, 6.286, 5.008], [2.454, 3.738, 4.64], [8.596, 5.64, 5.792], [1.942, 8.534, 2.742], [7.151, 5.334, 9.732], [4.752, 2.685, 4.81], [7.072, 2.765, 6.161], [8.465, 7.524, 8.715], [3.206, 0.42, 1.174], [7.073, 3.928, 3.95], [9.72, 9.541, 3.094], [1.52, 9.22, 6.084], [7.308, 0.056, 5.928], [2.326, 2.463, 2.425], [0.912, 1.682, 8.366]]}}, "run_times": ["melt and quench on the learned potential PET-MAD-S 1.6 (with VASP's single points, to correct its pressure), 6 runs (99 to 101 atoms): 2,658 to 2,806 s each on 4 vCPUs (Intel Xeon).", "r²SCAN+rVV10 relaxation in VASP, 6 runs (99 to 101 atoms): 201 to 369 s each on 16 vCPUs (AMD EPYC, Intel Xeon).", "r²SCAN response to a field in VASP, 4 runs (99 to 101 atoms): 625 to 837 s each on 16 vCPUs (AMD EPYC, Intel Xeon).", "r²SCAN+rVV10 force constants in VASP, 4 runs (99 to 101 atoms): 430 to 597 s each on 16 vCPUs (AMD EPYC).", "r²SCAN+rVV10 elastic constants in VASP, 6 runs (99 to 101 atoms): 553 to 894 s each on 16 vCPUs (AMD EPYC, Intel Xeon).", "HSE06 levels in VASP, 4 runs (99 to 101 atoms): 108 to 145 s each on 16 vCPUs (AMD EPYC, Intel Xeon).", "r²SCAN optical spectrum in VASP, 4 runs (99 to 101 atoms): 299 to 478 s each on 16 vCPUs (AMD EPYC, Intel Xeon)."]}